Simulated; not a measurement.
{"formula": "GaAl3P4", "space_group": "P-43m", "property": "second-order optical susceptibility", "method": {"name": "r²SCAN perturbation theory to third order, for the electrons at low frequency with the ions held", "program": "The DFT code, with our own scripts for the figures over directions", "known_error": "In our tests on 17 crystals with gaps over 1.5 eV in r²SCAN, a main entry was typically 15% from the one measured with infrared light and at worst 3 times it, in NaNO₂, and small entries were far rougher."}, "notes": ["The response has local fields but no excitons, and keeps r²SCAN's own gap, which is about 2.0 eV on its k-mesh, though a mesh can miss the band edges.", "d is half of χ⁽²⁾, in Voigt's notation with x, y and z along a, b and c. Symmetry, and Kleinman's at low frequency, gives the entries that aren't listed, and all change sign in the inverted crystal.", "A powder's d is Kurtz and Perry's root mean square over orientations, which ignores phase matching. The largest d is a size, without its sign.", "A direction in square brackets is a lattice vector's.", "The remaining notes are on the crystal's structure and ground state.", "The gap in r²SCAN is typically 20 to 30% too narrow, by our tests."], "structure": {"cell": {"a": 5.474}, "sites": [["Ga", "1a", 0, 0, 0], ["Al", "3c", 0, 0.5, 0.5], ["P", "4e", 0.2502, 0.2502, 0.2502]], "relaxed_in": "r²SCAN", "starting_structure": "an ordered model of a disordered alloy, made by putting other elements into a structure from the Materials Project or the Crystallography Open Database and relaxing it with the learned potential PET-OMat"}, "values": {"powder_d_pm_per_V": 18.8, "largest_d_with_pump_and_harmonic_polarised_alike_pm_per_V": 25.7, "light_polarised_for_that_d": "along [111]", "d_pm_per_V": {"d14": 22.3}, "refractive_index": 2.799, "miller_ratio_pm_per_V": 0.059}, "ground_state": {"method": "r²SCAN", "program": "dft", "energy_above_hull_meV_per_atom": 3, "magnetic_order": "none"}, "notes_on_the_results": {"notes": ["Miller's ratio is the powder's d over the cube of the mean linear susceptibility. The run bounds its own numerical error at 0.06 pm/V in an entry of d."]}, "run_times": {"this_property": ["r²SCAN DFPT Raman tensors and χ⁽²⁾ with their ground state (8 atoms, 5×5×5 k-mesh, 6×6×6 k-mesh for the density and further k-points of its own for the field's response): 23 s on 16 vCPUs (AMD EPYC)."]}}